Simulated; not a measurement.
{"formula": "ThOS", "space_group": "P4/nmm", "property": "large polarons", "method": {"name": "r²SCAN, by Fröhlich's model and Feynman's solution of it, from the band masses, the Born charges and the vibrations at Γ", "program": "dft", "known_error": "In our tests on six simple semiconductors and halides, the electrons' coupling lay within 20% of the value that follows from measurements in five (listed by Devreese, arXiv:cond-mat/0004497) and was half of it in CuCl (whose measured phonon we took from memory), and holes, edges of d or f bands and compounds of Pb, Bi or Po weren't tested."}, "notes": ["Spin–orbit coupling is left out. Where an edge is made of the levels of Th, other than s levels, it can change that carrier's mass severalfold, and the other values change with the mass.", "Masses are in electron masses, at the polar phonons' energy from each band edge, and α is the Fröhlich coupling. The model leaves out short-range forces, which can trap a carrier whatever its α.", "The remaining notes are on the crystal's structure and ground state.", "The gap in r²SCAN is typically 20 to 30% too narrow, by our tests.", "With spin–orbit coupling a gap in r²SCAN is usually too narrow, so it needn't be nearer the real one than the gap without."], "values": {"electron_frohlich_coupling": 1.3, "electron_polaron_binding_meV": 68, "electron_polaron_mass_m_e": 0.65, "hole_frohlich_coupling": 1.61, "hole_polaron_binding_meV": 84, "hole_polaron_mass_m_e": 1.1, "mean_longitudinal_polar_phonon_meV": 51}, "structure": {"origin_choice": 2, "cell": {"a": 3.977, "c": 6.772}, "sites": [["Th", "2c", 0.25, 0.25, 0.1995], ["O", "2a", 0.75, 0.25, 0], ["S", "2c", 0.25, 0.25, 0.6393]], "relaxed_in": "r²SCAN", "starting_structure": "a measured one from the Crystallography Open Database"}, "ground_state": {"method": "r²SCAN", "program": "dft", "energy_above_hull_meV_per_atom": 0, "magnetic_order": "none"}, "notes_on_the_results": {"notes": ["ε∞ is 6.70 and ε₀ is 24.7, and 1/ε∞ − 1/ε₀, as a mean over directions, is 0.109. The longitudinal polar modes that screen most lie between 31 and 69 meV.", "Electrons, at Γ: the conductivity mass is 0.51, and α uses ⟨√m⟩² = 0.53. Summed over the polar modes, α is 1.30, and with a mean phonon of 51 meV the length √(ħ/2mω) is 11.9 Å. The polaron is bound by 67.6 meV, and its mass is 0.65.", "Holes, at Γ: the conductivity mass is 0.84, and α uses ⟨√m⟩² = 0.81, over 3 bands. Summed over the polar modes, α is 1.61, and with a mean phonon of 51 meV the length √(ħ/2mω) is 9.6 Å. The polaron is bound by 83.6 meV, and its mass is 1.1. The bands' mixing, which is left out, would make the polaron heavier. By direction and band, the masses run from about 0.19 to 1.4 or more, so one mass stands for them only roughly."]}, "run_times": {"this_property": ["r²SCAN DFPT Γ-point phonons, permittivity and Born charges with their ground state (6 atoms, 128 k-points, further k-points of its own for the field's response): 46 s on 4 vCPUs (Intel Xeon).", "r²SCAN single point with band energies (6 atoms, 96 k-points, bands at 49 k-points): 10 s on 4 vCPUs (AMD EPYC).", "Together these used 3.7 vCPU-minutes."]}}